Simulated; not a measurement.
{"formula": "PbGaO(BO3)", "space_group": "Pnma", "property": "surface energy and band edges", "of": {"face": "(0 0 1)", "termination": "O, with Pb at 0.38 Å, B at 1.18 Å, 2 O at 1.76 Å, O at 2.39 Å and 2 Ga at 3.34 Å beneath it as cut"}, "method": {"name": "r²SCAN on a slab, with HSE06 for the band edges that are marked so", "program": "dft", "known_error": "In our tests on ten faces, ionisation energies were on average 0.4 eV off in HSE06 and 0.8 in r²SCAN, and up to 1.1 and 1.7 too low (MgO), and seven faces' affinities 0.3 and 0.4 eV off on average, and up to 0.9 and 1.2; the surface energy is untested."}, "notes": ["The band edges are the crystal's own, and leave out the face's states in the gap.", "The cut isn't flat, but goes round some atoms.", "The cut breaks 9.6 Ga–O (2.08 Å) and 4.8 Pb–O (2.36 Å) bonds per nm², for the two new faces together.", "The slab is bare and stoichiometric. A learned potential (PET-OMat) chose its cut and starting positions, from which r²SCAN relaxed it, with its middle held. A reconstruction may have been missed.", "The remaining notes are on the crystal's structure and ground state.", "The gap in r²SCAN is typically 20 to 30% too narrow, by our tests.", "With spin–orbit coupling a gap in r²SCAN is usually too narrow, so it needn't be nearer the real one than the gap without."], "caution": "Some of these results are doubtful; see the notes after them.", "values": {"surface_energy_J_per_m2": 1.06, "ionisation_energy_eV": 7.63, "electron_affinity_eV": 3.91, "ionisation_energy_hse06_eV": 8.05, "electron_affinity_hse06_eV": 3.69, "gap_at_face_eV": 2.04, "filled_surface_states_above_valence_top_eV": 1.68, "tensile_surface_stress_averaged_over_directions_N_per_m": -0.1, "outer_atoms_move_out_from_slab_middle_A": {"O": 0.07}}, "structure": {"cell": {"a": 7.093, "b": 5.902, "c": 8.223}, "sites": [["Pb", "4c", 0.0692, 0.25, 0.3599], ["Ga", "4a", 0, 0, 0], ["B", "4c", 0.2761, 0.25, 0.7634], ["O", "4c", 0.1748, 0.25, 0.9063], ["O", "4c", 0.4004, 0.25, 0.3845], ["O", "8d", 0.1716, 0.5474, 0.1924]], "relaxed_in": "r²SCAN", "starting_structure": "a measured one from the Crystallography Open Database", "slab": {"atoms": 84, "thickness_A": 24.7, "surface_cell": {"a": 5.9, "b": 7.09, "gamma": 90.0}}}, "ground_state": {"method": "r²SCAN", "program": "dft", "energy_above_hull_meV_per_atom": 0, "magnetic_order": "none"}, "notes_on_the_results": {"notes": ["Relaxing moves O atoms by up to 2.3 Å, so the values are of a face that has rearranged, and may no longer end as it was cut.", "The values leave out spin–orbit coupling, which takes the crystal's gap from 3.72 to 3.51 eV, and can move both band edges."]}, "run_times": {"this_property": ["The learned potential PET-OMat, first guess at the structure, which DFT may not use (28 atoms): 11 s on 4 vCPUs (AMD EPYC).", "The learned potential PET-OMat, screening and relaxations of candidate slabs, 3 runs (at most 128 atoms): from 2.6 min (1 face) to 13 min (12 faces) on 16 vCPUs (AMD EPYC), summing to 19 min.", "r²SCAN relaxation in a fixed cell (56 atoms, 6 k-points, cell with vacuum, 9 steps): 1.7 min on 4 vCPUs (Intel Xeon 6975P-C).", "r²SCAN relaxation in a fixed cell, 5 runs (cell with vacuum): from 38 s (56 atoms, 6 k-points, 8 steps) to 68 s (84 atoms, 9 k-points, 8 steps) on 16 vCPUs (Intel Xeon), summing to 4.6 min.", "r²SCAN single point, 7 runs (cell with vacuum): from 16 s (56 atoms, 6 k-points) to 59 s (84 atoms, 12 k-points) on 16 vCPUs (Intel Xeon), summing to 3.8 min.", "r²SCAN single point, 5 runs: from 19 s (28 atoms, 36 k-points) to 69 s (56 atoms, 6 k-points, cell with vacuum) on 4 vCPUs (Intel Xeon), summing to 3.4 min.", "r²SCAN single point with band energies, 3 runs (84 atoms, cell with vacuum): from 62 s (8 k-points, bands at 18 k-points) to 83 s (12 k-points, bands at 22 k-points) on 16 vCPUs (Intel Xeon), summing to 3.8 min.", "r²SCAN single point with band energies, 2 runs (28 atoms, bands at 1 k-point): 20 s (16 k-points) and 22 s (24 k-points) on 4 vCPUs (Intel Xeon).", "HSE06 single point with band energies (28 atoms, 16 k-points, bands at 2 k-points): 28 s on 16 vCPUs (AMD EPYC).", "HSE06 single point, 3 runs (56 atoms, 6 k-points, cell with vacuum): 2.1 to 2.8 min each on 16 vCPUs (Intel Xeon), summing to 7.2 min.", "Together these used 11 vCPU-hours.", "These runs were for 3 cuts of its faces together."]}}